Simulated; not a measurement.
{"material": "Hf₄CuSi₄ on SiGe(110)", "family": "metallic compounds on silicon and germanium", "design": {"semiconductor": "SiGe", "face": "(110)", "contact": "Hf4CuSi4"}, "name": "Hf₄CuSi₄ on SiGe(110)", "semiconductor": "SiGe", "semiconductor_face": "(110)", "contact": "Hf4CuSi4", "contact_structure": "relaxed from COD 7213544", "contact_space_group": "C2/m", "spin": "none, so any magnetic order is left out", "terminating_element": null, "segregated_element": null, "method": "Periodic cells of alternating semiconductor and contact, each with two interfaces and its own orientation of the contact, which takes the strain. The learned potential PET-MAD chose each cell's endings and arrangement. Our DFT code then relaxed all but the semiconductor's middle in r²SCAN (PAW, 480 eV). A barrier joins r²SCAN's Fermi level to the bulk's HSE06 band edges through the electrostatic potential in that middle, with spin–orbit coupling in the valence edge. It and the interface energy are means of the cell's two interfaces. The interface energy is against the bulk semiconductor and the strained contact, whose strain energy is the learned potential's, at the chemical potentials given, which are in the middle of any range that is left free, and against the pure element for any added atoms. That with no reservoir has each cell at the potentials that favour it least, of those that the two crystals allow. A relaxation has settled once its forces are under 0.12 eV/Å and the next step promises under 0.03 eV, or once they are under 0.35 eV/Å and two steps have gained under 0.03 eV.", "check_against_measurements": {"summary": "This method failed its comparison with measurements on such contacts. Against published barriers of 12 compound contacts on Si and Ge, half of them sputtered nitrides and most with one reading, it was 0.30 eV off (root mean square). The difference between two contacts was 0.36 eV off, which is worse than the 0.26 eV of predicting none, and had the right sign in only 7 of 18 pairs that differ by 0.2 eV or more. Three of the nitrides, including the worst miss, had an amorphous layer at the interface, which the calculation lacks, but it fails without them too. SiGe and interface energies are unchecked. So these values are this method's, and aren't known to be a real contact's.", "properties": {}}, "notes": ["every interface is clean and at 0 K; the search lets the outer 3 to 4 Å of each crystal mix, which for a reactive metal can take up most or all of the contact, as that may be only 11 Å thick", "the search is short and can miss the lowest arrangement, and the barriers have no image lowering or band bending", "the k-mesh is shifted to leave out the zone's centre, so states at a band's very edge aren't sampled; a negative barrier means that the Fermi level lies in the band, and its size is rough", "VASP supplied the band edges' small steps from the k-mesh to the true extrema, and the spin–orbit shift", "SiGe is an ordered crystal, which stands for the alloy with equal parts"], "caution": "Some of these results are doubtful; see the notes after them.", "electron_barrier_eV": 0.47, "hole_barrier_eV": 0.56, "hse06_band_gap_eV": 1.03, "interface_energy_J_per_m2": 0.77, "interface_energy_with_no_reservoir_J_per_m2": 1.86, "values_are": "means over the cells", "cells_without_a_result": 0, "barrier_standard_error_eV": 0.18, "barrier_standard_error_is": "from the difference between a cell's two interfaces", "chemical_potentials_against_the_elements_eV": {"Si": 0.01, "Ge": 0.01, "Hf": -0.89, "Cu": -3.62}, "cells": [{"contact_face": "(10-1)", "contact_strains_percent": [5.0, 4.9], "area_angstrom2": 87.0, "formula": "Cu6Ge54Hf35Si82", "electron_barrier_eV": 0.44, "hole_barrier_eV": 0.6, "interface_energy_J_per_m2": 0.67, "rough_electron_barriers_at_the_semiconductors_upper_and_lower_faces_from_the_field_in_its_middle_eV": [0.55, 0.32], "k_mesh": [4, 2, 1], "largest_force_eV_per_angstrom": 0.108, "relaxation_settled": true, "thickest_mixed_layer_angstrom": 1.2, "contact_atoms": 69, "contact_atoms_over_3.6_angstrom_from_the_semiconductors": 46, "structure_from_the_learned_potential": {"lattice_angstrom": [[7.841, 0.0, 0.0], [0.0, 11.089, 0.0], [3.846, -2.589, 40.173]], "species": ["Cu", "Cu", "Si", "Si", "Si", "Si", "Hf", "Hf", "Si", "Si", "Hf", "Hf", "Hf", "Hf", "Si", "Si", "Hf", "Hf", "Si", "Si", "Ge", "Ge", "Ge", "Ge", "Hf", "Si", "Si", "Si", "Ge", "Ge", "Si", "Si", "Si", "Si", "Ge", "Si", "Ge", "Ge", "Ge", "Si", "Si", "Si", "Si", "Ge", "Ge", "Ge", "Ge", "Si", "Si", "Si", "Si", "Ge", "Ge", "Ge", "Ge", "Si", "Si", "Si", "Si", "Ge", "Ge", "Ge", "Ge", "Si", "Si", "Si", "Si", "Ge", "Ge", "Ge", "Ge", "Si", "Si", "Si", "Si", "Ge", "Ge", "Ge", "Ge", "Si", "Si", "Si", "Si", "Ge", "Ge", "Ge", "Ge", "Si", "Si", "Si", "Si", "Ge", "Ge", "Ge", "Ge", "Ge", "Ge", "Si", "Si", "Ge", "Ge", "Si", "Si", "Ge", "Ge", "Si", "Si", "Si", "Si", "Ge", "Ge", "Ge", "Ge", "Si", "Si", "Si", "Si", "Ge", "Ge", "Ge", "Ge", "Si", "Si", "Hf", "Hf", "Ge", "Ge", "Si", "Si", "Hf", "Hf", "Si", "Si", "Hf", "Hf", "Hf", "Hf", "Si", "Si", "Hf", "Hf", "Si", "Si", "Cu", "Cu", "Si", "Si", "Hf", "Hf", "Si", "Si", "Hf", "Hf", "Hf", "Hf", "Si", "Si", "Hf", "Hf", "Si", "Si", "Cu", "Cu", "Si", "Si", "Hf", "Hf", "Si", "Si", "Hf", "Hf", "Hf", "Hf", "Si", "Si", "Hf", "Hf"], "cartesian_positions_angstrom": [[0.076, 2.191, -14.879], [3.996, 2.201, -14.869], [3.981, 8.97, -14.858], [0.062, 8.972, -14.837], [0.059, 6.485, -14.704], [4.008, 6.485, -14.66], [5.962, 10.851, -14.164], [2.013, 10.861, -14.184], [5.955, 2.572, -13.61], [2.043, 2.582, -13.607], [1.991, 7.706, -13.139], [5.994, 7.702, -13.065], [0.112, 4.492, -12.836], [4.003, 4.508, -12.749], [3.998, 9.75, -12.624], [0.06, 9.703, -12.504], [0.09, 1.361, -12.079], [3.973, 1.356, -12.05], [2.017, 3.187, -11.323], [5.983, 3.088, -11.327], [6.094, 5.63, -11.166], [2.015, 5.856, -11.099], [2.751, 8.803, -10.628], [5.037, 7.862, -10.191], [7.965, 8.047, -10.263], [0.037, 10.813, -9.935], [3.815, 10.893, -9.83], [4.062, 5.592, -9.859], [5.905, 1.199, -9.8], [1.942, 1.322, -9.76], [0.107, 5.528, -9.627], [1.916, 8.264, -8.0], [5.906, 8.357, -7.916], [5.886, 2.693, -7.889], [3.972, 4.151, -7.906], [2.005, 2.75, -7.844], [0.033, 9.756, -7.759], [0.016, 4.053, -7.784], [3.886, 9.718, -7.725], [0.0, 0.053, -5.842], [0.0, 5.533, -5.885], [3.92, 0.025, -5.826], [3.918, 5.536, -5.916], [5.885, 6.926, -5.933], [5.869, 1.4, -5.87], [1.952, 6.936, -5.946], [1.982, 1.401, -5.864], [1.96, 2.772, -3.921], [1.96, 8.317, -3.921], [5.881, 2.772, -3.921], [5.881, 8.317, -3.921], [0.0, 9.703, -3.921], [0.0, 4.158, -3.921], [3.921, 9.703, -3.921], [3.921, 4.158, -3.921], [3.921, 5.545, -1.96], [3.921, 0.0, -1.96], [0.0, 5.545, -1.96], [0.0, 0.0, -1.96], [1.96, 1.386, -1.96], [1.96, 6.931, -1.96], [5.881, 1.386, -1.96], [5.881, 6.931, -1.96], [5.881, 8.317, 0.0], [5.881, 2.772, 0.0], [1.96, 8.317, 0.0], [1.96, 2.772, 0.0], [3.921, 4.158, 0.0], [3.921, 9.703, 0.0], [0.0, 4.158, 0.0], [0.0, 9.703, 0.0], [0.0, 0.0, 1.96], [0.0, 5.545, 1.96], [3.921, 0.0, 1.96], [3.921, 5.545, 1.96], [5.881, 6.931, 1.96], [5.881, 1.386, 1.96], [1.96, 6.931, 1.96], [1.96, 1.386, 1.96], [1.96, 2.772, 3.921], [1.96, 8.317, 3.921], [5.881, 2.772, 3.921], [5.881, 8.317, 3.921], [0.0, 9.703, 3.921], [0.0, 4.158, 3.921], [3.921, 9.703, 3.921], [3.921, 4.158, 3.921], [3.918, 5.529, 5.883], [3.916, 0.013, 5.888], [-0.003, 5.528, 5.883], [-0.004, 0.013, 5.888], [1.958, 1.393, 5.903], [1.959, 6.924, 5.871], [5.878, 1.393, 5.903], [5.879, 6.924, 5.871], [-0.004, 4.114, 7.83], [3.917, 4.114, 7.83], [1.954, 8.373, 7.783], [5.874, 8.373, 7.783], [3.916, 9.75, 7.875], [-0.005, 9.75, 7.875], [5.876, 2.722, 7.919], [1.955, 2.722, 7.919], [1.954, 6.932, 9.667], [5.875, 6.932, 9.667], [3.914, 5.571, 9.717], [-0.007, 5.571, 9.717], [3.911, 11.046, 9.93], [-0.01, 11.046, 9.93], [5.872, 1.339, 9.938], [1.952, 1.339, 9.938], [3.912, 4.182, 11.629], [-0.009, 4.182, 11.629], [1.955, 8.218, 11.67], [5.875, 8.218, 11.67], [5.871, 2.833, 11.855], [1.95, 2.833, 11.855], [3.915, 9.677, 11.909], [-0.006, 9.677, 11.909], [5.873, 6.834, 13.588], [1.952, 6.834, 13.588], [-0.01, 5.215, 13.766], [3.91, 5.215, 13.766], [1.952, 9.714, 14.107], [5.872, 9.714, 14.107], [5.873, 2.74, 14.302], [1.953, 2.74, 14.302], [3.914, 0.84, 14.608], [-0.007, 0.84, 14.608], [3.914, 7.242, 15.489], [-0.007, 7.242, 15.489], [3.912, 9.874, 15.975], [-0.009, 9.874, 15.975], [3.915, 3.722, 16.105], [-0.005, 3.722, 16.105], [1.954, 0.838, 16.586], [5.875, 0.838, 16.586], [5.874, 5.736, 16.8], [1.953, 5.736, 16.8], [1.953, 8.657, 17.564], [5.873, 8.657, 17.564], [-0.006, 1.953, 18.177], [3.915, 1.952, 18.176], [3.914, 6.184, 18.184], [-0.007, 6.184, 18.184], [-0.006, 10.533, 18.276], [3.914, 10.532, 18.276], [1.956, 3.773, 18.839], [5.877, 3.773, 18.839], [5.875, 6.576, 19.468], [1.954, 6.576, 19.468], [5.875, 0.549, 19.849], [1.955, 0.549, 19.849], [-0.006, 8.576, 20.16], [3.914, 8.576, 20.159], [-0.004, 2.527, 20.488], [3.916, 2.526, 20.487], [3.914, 5.314, 21.088], [-0.006, 5.315, 21.091], [5.875, 9.702, 21.719], [1.954, 9.701, 21.719], [5.88, 2.921, 21.791], [1.954, 2.921, 21.793], [5.874, 7.172, 21.807], [1.955, 7.171, 21.807], [-0.001, 0.504, 22.46], [3.917, 0.501, 22.459], [3.917, 3.318, 23.108], [-0.003, 3.325, 23.124], [3.914, 8.292, 23.395], [-0.004, 8.294, 23.386], [5.871, 5.278, 23.746], [1.956, 5.279, 23.751], [5.884, 10.295, 24.015], [1.954, 10.287, 24.018], [1.957, 2.034, 24.688], [5.884, 2.042, 24.69]]}, "structure_relaxed_in_r2scan": {"lattice_angstrom": [[7.841, 0.0, 0.0], [0.0, 11.089, 0.0], [3.847, -2.495, 40.224]], "species": ["Cu", "Cu", "Si", "Si", "Si", "Si", "Hf", "Hf", "Si", "Si", "Hf", "Hf", "Hf", "Hf", "Si", "Si", "Hf", "Hf", "Si", "Si", "Ge", "Ge", "Ge", "Ge", "Hf", "Si", "Si", "Si", "Ge", "Ge", "Si", "Si", "Si", "Si", "Ge", "Si", "Ge", "Ge", "Ge", "Si", "Si", "Si", "Si", "Ge", "Ge", "Ge", "Ge", "Si", "Si", "Si", "Si", "Ge", "Ge", "Ge", "Ge", "Si", "Si", "Si", "Si", "Ge", "Ge", "Ge", "Ge", "Si", "Si", "Si", "Si", "Ge", "Ge", "Ge", "Ge", "Si", "Si", "Si", "Si", "Ge", "Ge", "Ge", "Ge", "Si", "Si", "Si", "Si", "Ge", "Ge", "Ge", "Ge", "Si", "Si", "Si", "Si", "Ge", "Ge", "Ge", "Ge", "Ge", "Ge", "Si", "Si", "Ge", "Ge", "Si", "Si", "Ge", "Ge", "Si", "Si", "Si", "Si", "Ge", "Ge", "Ge", "Ge", "Si", "Si", "Si", "Si", "Ge", "Ge", "Ge", "Ge", "Si", "Si", "Hf", "Hf", "Ge", "Ge", "Si", "Si", "Hf", "Hf", "Si", "Si", "Hf", "Hf", "Hf", "Hf", "Si", "Si", "Hf", "Hf", "Si", "Si", "Cu", "Cu", "Si", "Si", "Hf", "Hf", "Si", "Si", "Hf", "Hf", "Hf", "Hf", "Si", "Si", "Hf", "Hf", "Si", "Si", "Cu", "Cu", "Si", "Si", "Hf", "Hf", "Si", "Si", "Hf", "Hf", "Hf", "Hf", "Si", "Si", "Hf", "Hf"], "cartesian_positions_angstrom": [[0.081, 2.121, -14.865], [3.996, 2.109, -14.866], [3.976, 8.939, -14.876], [0.063, 8.934, -14.858], [0.059, 6.409, -14.724], [4.002, 6.408, -14.682], [5.95, 10.817, -14.196], [2.025, 10.826, -14.197], [5.962, 2.496, -13.622], [2.049, 2.518, -13.605], [2.011, 7.675, -13.154], [5.962, 7.676, -13.106], [0.101, 4.437, -12.868], [4.025, 4.427, -12.816], [3.99, 9.7, -12.608], [0.043, 9.656, -12.554], [0.083, 1.316, -12.045], [4.01, 1.291, -12.012], [2.057, 3.166, -11.352], [6.009, 3.114, -11.378], [6.042, 5.642, -11.141], [1.986, 5.766, -11.096], [2.561, 8.776, -10.643], [5.016, 8.094, -10.289], [7.832, 8.227, -10.183], [0.037, 10.909, -9.807], [3.904, 10.708, -9.914], [4.026, 5.787, -9.774], [5.912, 1.291, -9.799], [2.028, 1.288, -9.788], [0.072, 5.688, -9.558], [1.927, 8.247, -8.001], [5.896, 8.298, -7.897], [5.883, 2.761, -7.884], [3.964, 4.21, -7.909], [2.029, 2.766, -7.88], [0.022, 9.724, -7.702], [0.035, 4.087, -7.812], [3.907, 9.699, -7.737], [0.002, 0.078, -5.822], [0.014, 5.523, -5.879], [3.918, 0.022, -5.837], [3.922, 5.538, -5.896], [5.894, 6.911, -5.91], [5.862, 1.417, -5.89], [1.956, 6.937, -5.937], [1.987, 1.421, -5.887], [1.96, 2.772, -3.921], [1.96, 8.317, -3.921], [5.881, 2.772, -3.921], [5.881, 8.317, -3.921], [0.0, 9.703, -3.921], [0.0, 4.158, -3.921], [3.921, 9.703, -3.921], [3.921, 4.158, -3.921], [3.921, 5.545, -1.96], [3.921, 0.0, -1.96], [0.0, 5.545, -1.96], [0.0, 0.0, -1.96], [1.96, 1.386, -1.96], [1.96, 6.931, -1.96], [5.881, 1.386, -1.96], [5.881, 6.931, -1.96], [5.881, 8.317, 0.0], [5.881, 2.772, 0.0], [1.96, 8.317, 0.0], [1.96, 2.772, 0.0], [3.921, 4.158, 0.0], [3.921, 9.703, 0.0], [0.0, 4.158, 0.0], [0.0, 9.703, 0.0], [0.0, 0.0, 1.96], [0.0, 5.545, 1.96], [3.921, 0.0, 1.96], [3.921, 5.545, 1.96], [5.881, 6.931, 1.96], [5.881, 1.386, 1.96], [1.96, 6.931, 1.96], [1.96, 1.386, 1.96], [1.96, 2.772, 3.921], [1.96, 8.317, 3.921], [5.881, 2.772, 3.921], [5.881, 8.317, 3.921], [0.0, 9.703, 3.921], [0.0, 4.158, 3.921], [3.921, 9.703, 3.921], [3.921, 4.158, 3.921], [3.919, 5.526, 5.881], [3.919, 0.003, 5.889], [-0.002, 5.526, 5.881], [-0.002, 0.004, 5.888], [1.959, 1.384, 5.897], [1.958, 6.919, 5.863], [5.879, 1.384, 5.896], [5.879, 6.919, 5.863], [-0.003, 4.104, 7.821], [3.918, 4.104, 7.821], [1.957, 8.354, 7.777], [5.878, 8.354, 7.777], [3.918, 9.732, 7.865], [-0.003, 9.732, 7.865], [5.878, 2.717, 7.908], [1.957, 2.717, 7.908], [1.956, 6.908, 9.649], [5.877, 6.908, 9.65], [3.917, 5.553, 9.71], [-0.004, 5.553, 9.71], [3.916, 11.036, 9.907], [-0.004, 11.035, 9.907], [5.877, 1.331, 9.924], [1.956, 1.331, 9.924], [3.915, 4.184, 11.644], [-0.005, 4.185, 11.645], [1.956, 8.226, 11.616], [5.877, 8.228, 11.617], [5.876, 2.82, 11.836], [1.955, 2.82, 11.838], [3.916, 9.653, 11.871], [-0.003, 9.652, 11.871], [5.874, 6.873, 13.554], [1.956, 6.872, 13.554], [-0.006, 5.263, 13.758], [3.916, 5.261, 13.757], [1.955, 9.748, 14.115], [5.876, 9.745, 14.116], [5.874, 2.648, 14.294], [1.95, 2.656, 14.296], [3.914, 0.784, 14.623], [-0.006, 0.786, 14.623], [3.915, 7.262, 15.5], [-0.004, 7.262, 15.499], [3.916, 9.853, 16.012], [-0.004, 9.853, 16.012], [3.914, 3.743, 16.094], [-0.009, 3.743, 16.096], [1.954, 0.813, 16.587], [5.875, 0.811, 16.589], [5.875, 5.739, 16.791], [1.955, 5.739, 16.791], [1.955, 8.668, 17.586], [5.876, 8.668, 17.585], [-0.005, 1.962, 18.172], [3.915, 1.963, 18.17], [3.915, 6.156, 18.195], [-0.006, 6.151, 18.194], [-0.006, 10.54, 18.309], [3.915, 10.54, 18.309], [1.954, 3.793, 18.832], [5.876, 3.793, 18.832], [5.875, 6.583, 19.486], [1.955, 6.584, 19.487], [5.875, 0.594, 19.858], [1.954, 0.593, 19.858], [-0.007, 8.562, 20.17], [3.914, 8.565, 20.172], [-0.007, 2.559, 20.491], [3.915, 2.559, 20.489], [3.914, 5.342, 21.111], [-0.006, 5.343, 21.11], [5.877, 9.742, 21.728], [1.954, 9.74, 21.729], [5.876, 2.959, 21.81], [1.953, 2.958, 21.806], [5.872, 7.183, 21.837], [1.955, 7.182, 21.836], [-0.002, 0.534, 22.493], [3.916, 0.536, 22.493], [3.914, 3.346, 23.142], [-0.004, 3.345, 23.154], [3.91, 8.359, 23.433], [-0.009, 8.354, 23.418], [5.876, 5.291, 23.79], [1.949, 5.292, 23.792], [5.883, 10.334, 24.037], [1.958, 10.33, 24.034], [1.955, 2.066, 24.73], [5.884, 2.073, 24.734]]}}, {"contact_face": "(20-1)", "contact_strains_percent": [-1.1, -6.0], "area_angstrom2": 87.0, "formula": "Cu6Ge47Hf39Si85", "electron_barrier_eV": 0.51, "hole_barrier_eV": 0.52, "interface_energy_J_per_m2": 0.87, "rough_electron_barriers_at_the_semiconductors_upper_and_lower_faces_from_the_field_in_its_middle_eV": [0.16, 0.86], "depth_of_the_deepest_atom_whose_bonding_differs_from_the_bulks_angstrom": 3.9, "k_mesh": [4, 4, 1], "largest_force_eV_per_angstrom": 0.077, "relaxation_settled": true, "thickest_mixed_layer_angstrom": 3.2, "contact_atoms": 81, "contact_atoms_over_3.6_angstrom_from_the_semiconductors": 50, "structure_from_the_learned_potential": {"lattice_angstrom": [[7.841, 5.545, 0.0], [-7.841, 5.545, 0.0], [-3.43, -0.198, 37.898]], "species": ["Hf", "Hf", "Hf", "Si", "Si", "Si", "Hf", "Hf", "Hf", "Si", "Si", "Si", "Si", "Hf", "Si", "Si", "Hf", "Hf", "Si", "Si", "Hf", "Hf", "Hf", "Si", "Ge", "Ge", "Si", "Hf", "Si", "Si", "Si", "Ge", "Si", "Si", "Ge", "Ge", "Ge", "Si", "Si", "Ge", "Ge", "Ge", "Ge", "Si", "Si", "Si", "Si", "Si", "Si", "Ge", "Ge", "Ge", "Ge", "Si", "Si", "Si", "Si", "Ge", "Ge", "Ge", "Ge", "Si", "Si", "Si", "Si", "Ge", "Ge", "Ge", "Ge", "Si", "Si", "Si", "Si", "Ge", "Ge", "Ge", "Ge", "Si", "Si", "Si", "Si", "Ge", "Ge", "Ge", "Ge", "Si", "Si", "Si", "Si", "Ge", "Ge", "Ge", "Ge", "Si", "Si", "Si", "Si", "Ge", "Ge", "Ge", "Ge", "Ge", "Ge", "Si", "Si", "Ge", "Ge", "Si", "Si", "Hf", "Si", "Ge", "Ge", "Si", "Ge", "Hf", "Si", "Si", "Ge", "Ge", "Si", "Si", "Si", "Hf", "Hf", "Hf", "Si", "Si", "Si", "Hf", "Hf", "Hf", "Si", "Si", "Si", "Si", "Si", "Si", "Hf", "Hf", "Hf", "Si", "Si", "Si", "Hf", "Hf", "Hf", "Cu", "Cu", "Cu", "Hf", "Hf", "Hf", "Si", "Si", "Si", "Hf", "Hf", "Hf", "Si", "Si", "Si", "Si", "Si", "Si", "Hf", "Hf", "Hf", "Si", "Si", "Si", "Hf", "Hf", "Hf", "Cu", "Cu", "Cu"], "cartesian_positions_angstrom": [[-3.644, 4.804, -15.798], [4.203, 6.716, -15.792], [-3.601, 8.546, -15.791], [-1.67, 3.001, -15.549], [-1.752, 6.645, -15.514], [6.128, 4.88, -15.522], [-6.982, 4.911, -14.852], [0.871, 6.595, -14.949], [0.883, 3.004, -14.828], [-5.106, 6.704, -14.638], [2.729, 4.825, -14.618], [2.533, 8.527, -14.555], [-3.174, 2.983, -13.792], [-1.266, 8.518, -13.621], [4.783, 4.867, -13.546], [-3.089, 6.686, -13.449], [-1.298, 1.215, -13.514], [-1.276, 4.833, -13.471], [1.242, 1.162, -12.8], [1.255, 4.816, -12.7], [-4.648, 4.758, -12.486], [3.203, 3.044, -12.398], [3.236, 6.701, -12.411], [0.486, 7.011, -12.345], [0.183, 10.05, -11.937], [-2.504, 3.281, -11.451], [-2.215, 8.715, -11.125], [0.16, 2.95, -11.15], [1.844, 8.498, -11.065], [4.231, 4.944, -10.236], [-0.019, 5.472, -10.057], [5.779, 6.858, -9.879], [0.137, 0.222, -9.906], [-3.923, 5.493, -9.929], [-5.621, 7.185, -9.871], [2.078, 6.642, -9.593], [-1.945, 6.877, -9.648], [1.98, 8.292, -7.842], [-2.026, 2.728, -7.882], [-0.044, 4.125, -7.937], [0.037, 9.765, -7.916], [3.952, 4.166, -7.898], [-3.939, 4.175, -7.888], [1.974, 2.82, -7.806], [-1.924, 8.322, -7.769], [-3.913, 5.537, -5.9], [0.016, 0.002, -5.901], [-0.008, 5.505, -5.924], [3.919, 5.547, -5.92], [1.944, 6.924, -5.869], [-1.939, 6.918, -5.843], [5.882, 6.925, -5.888], [-5.867, 6.937, -5.877], [-1.96, 8.317, -3.921], [1.96, 2.772, -3.921], [1.96, 8.317, -3.921], [-1.96, 2.772, -3.921], [-3.921, 4.158, -3.921], [0.0, 9.703, -3.921], [0.0, 4.158, -3.921], [3.921, 4.158, -3.921], [0.0, 0.0, -1.96], [3.921, 5.545, -1.96], [-3.921, 5.545, -1.96], [0.0, 5.545, -1.96], [-1.96, 6.931, -1.96], [-5.881, 6.931, -1.96], [1.96, 6.931, -1.96], [5.881, 6.931, -1.96], [1.96, 2.772, 0.0], [-1.96, 2.772, 0.0], [-1.96, 8.317, 0.0], [1.96, 8.317, 0.0], [0.0, 9.703, 0.0], [3.921, 4.158, 0.0], [-3.921, 4.158, 0.0], [0.0, 4.158, 0.0], [3.921, 5.545, 1.96], [0.0, 5.545, 1.96], [-7.841, 5.545, 1.96], [-3.921, 5.545, 1.96], [-5.881, 6.931, 1.96], [5.881, 6.931, 1.96], [-1.96, 6.931, 1.96], [1.96, 6.931, 1.96], [-1.96, 2.772, 3.921], [1.96, 8.317, 3.921], [1.96, 2.772, 3.921], [-1.96, 8.317, 3.921], [3.921, 4.158, 3.921], [0.0, 4.158, 3.921], [0.0, 9.703, 3.921], [-3.921, 4.158, 3.921], [-0.029, 5.508, 5.904], [-3.924, 5.54, 5.864], [3.926, 5.54, 5.92], [0.01, 0.035, 5.868], [5.884, 6.946, 5.908], [1.93, 6.906, 5.895], [-5.866, 6.961, 5.884], [-1.961, 6.916, 5.874], [-3.925, 4.07, 7.746], [0.036, 9.741, 7.821], [-1.885, 8.321, 7.833], [1.912, 2.807, 7.858], [-0.129, 4.173, 7.931], [3.998, 4.144, 7.931], [1.947, 8.255, 7.924], [-1.991, 2.658, 7.955], [1.951, 5.73, 8.818], [-4.017, 5.576, 9.558], [1.849, 1.377, 9.78], [-2.193, 7.045, 9.82], [-0.023, 10.925, 9.944], [5.992, 7.016, 10.092], [0.395, 8.033, 10.237], [4.306, 5.21, 10.312], [0.025, 5.178, 10.506], [2.444, 6.454, 11.37], [-3.515, 4.259, 11.443], [-3.489, 8.42, 11.457], [1.631, 2.81, 11.803], [1.558, 10.052, 11.909], [6.472, 4.617, 12.382], [-1.287, 2.912, 12.419], [-1.446, 6.465, 12.473], [0.636, 4.817, 12.913], [0.546, 0.94, 12.8], [0.552, 8.154, 12.886], [3.106, 8.32, 13.438], [3.156, 4.636, 13.379], [-4.711, 6.454, 13.414], [4.973, 6.525, 13.468], [-2.883, 8.333, 13.72], [-2.88, 4.638, 13.755], [-0.891, 0.954, 14.673], [-0.85, 4.647, 14.752], [-0.871, 8.34, 14.733], [0.947, 2.8, 14.824], [0.931, 10.183, 14.834], [0.93, 6.498, 14.975], [3.534, 6.48, 15.426], [3.478, 2.796, 15.508], [-4.367, 4.632, 15.532], [5.417, 4.645, 15.788], [-2.42, 2.792, 15.8], [-2.438, 6.486, 15.82], [-5.294, 6.49, 16.53], [2.575, 8.313, 16.544], [2.577, 4.657, 16.548], [-0.273, 8.344, 17.334], [-0.268, 4.636, 17.345], [-0.271, 0.945, 17.301], [1.632, 6.489, 17.639], [1.634, 2.796, 17.594], [-6.206, 4.636, 17.594], [-3.657, 8.345, 18.254], [-3.654, 4.632, 18.251], [4.189, 6.492, 18.24], [-1.833, 6.491, 18.422], [-1.826, 2.788, 18.419], [6.006, 4.649, 18.412], [0.201, 6.495, 19.503], [0.212, 2.789, 19.493], [0.201, 10.188, 19.484], [2.028, 4.641, 19.651], [-5.816, 6.484, 19.635], [2.028, 8.345, 19.647], [-3.266, 6.492, 20.277], [-3.254, 2.79, 20.296], [4.581, 4.643, 20.298], [-1.346, 4.63, 20.606], [6.496, 6.493, 20.609], [-1.358, 8.345, 20.607], [-4.19, 4.643, 21.325], [3.665, 6.494, 21.337], [3.653, 2.786, 21.373]]}, "structure_relaxed_in_r2scan": {"lattice_angstrom": [[7.841, 5.545, 0.0], [-7.841, 5.545, 0.0], [-3.486, -0.217, 37.928]], "species": ["Hf", "Hf", "Hf", "Si", "Si", "Si", "Hf", "Hf", "Hf", "Si", "Si", "Si", "Si", "Hf", "Si", "Si", "Hf", "Hf", "Si", "Si", "Hf", "Hf", "Hf", "Si", "Ge", "Ge", "Si", "Hf", "Si", "Si", "Si", "Ge", "Si", "Si", "Ge", "Ge", "Ge", "Si", "Si", "Ge", "Ge", "Ge", "Ge", "Si", "Si", "Si", "Si", "Si", "Si", "Ge", "Ge", "Ge", "Ge", "Si", "Si", "Si", "Si", "Ge", "Ge", "Ge", "Ge", "Si", "Si", "Si", "Si", "Ge", "Ge", "Ge", "Ge", "Si", "Si", "Si", "Si", "Ge", "Ge", "Ge", "Ge", "Si", "Si", "Si", "Si", "Ge", "Ge", "Ge", "Ge", "Si", "Si", "Si", "Si", "Ge", "Ge", "Ge", "Ge", "Si", "Si", "Si", "Si", "Ge", "Ge", "Ge", "Ge", "Ge", "Ge", "Si", "Si", "Ge", "Ge", "Si", "Si", "Hf", "Si", "Ge", "Ge", "Si", "Ge", "Hf", "Si", "Si", "Ge", "Ge", "Si", "Si", "Si", "Hf", "Hf", "Hf", "Si", "Si", "Si", "Hf", "Hf", "Hf", "Si", "Si", "Si", "Si", "Si", "Si", "Hf", "Hf", "Hf", "Si", "Si", "Si", "Hf", "Hf", "Hf", "Cu", "Cu", "Cu", "Hf", "Hf", "Hf", "Si", "Si", "Si", "Hf", "Hf", "Hf", "Si", "Si", "Si", "Si", "Si", "Si", "Hf", "Hf", "Hf", "Si", "Si", "Si", "Hf", "Hf", "Hf", "Cu", "Cu", "Cu"], "cartesian_positions_angstrom": [[-3.596, 4.812, -15.815], [4.237, 6.715, -15.812], [-3.561, 8.542, -15.788], [-1.634, 2.999, -15.57], [-1.716, 6.658, -15.517], [6.154, 4.873, -15.556], [-6.946, 4.914, -14.888], [0.897, 6.6, -15.01], [0.928, 3.002, -14.869], [-5.074, 6.694, -14.686], [2.742, 4.831, -14.66], [2.544, 8.523, -14.54], [-3.148, 2.967, -13.826], [-1.24, 8.562, -13.644], [4.783, 4.882, -13.579], [-3.061, 6.702, -13.425], [-1.264, 1.191, -13.545], [-1.265, 4.828, -13.504], [1.283, 1.214, -12.842], [1.27, 4.86, -12.734], [-4.602, 4.768, -12.502], [3.203, 3.045, -12.41], [3.319, 6.712, -12.322], [0.641, 7.165, -12.471], [0.244, 10.13, -12.019], [-2.428, 3.212, -11.542], [-2.186, 8.654, -11.159], [0.241, 3.008, -11.106], [1.9, 8.536, -11.009], [4.331, 4.881, -10.246], [-0.012, 5.463, -9.93], [5.83, 6.854, -9.867], [0.17, 0.207, -9.899], [-3.962, 5.461, -9.931], [-5.605, 7.202, -9.828], [2.083, 6.657, -9.585], [-1.985, 6.824, -9.664], [1.966, 8.282, -7.813], [-2.027, 2.736, -7.861], [-0.049, 4.131, -7.865], [0.028, 9.739, -7.901], [3.96, 4.165, -7.909], [-3.959, 4.162, -7.89], [1.968, 2.825, -7.772], [-1.934, 8.297, -7.792], [-3.917, 5.532, -5.902], [0.003, 0.004, -5.9], [-0.016, 5.526, -5.885], [3.919, 5.546, -5.919], [1.941, 6.918, -5.853], [-1.95, 6.923, -5.844], [5.872, 6.922, -5.88], [-5.874, 6.926, -5.864], [-1.96, 8.317, -3.921], [1.96, 2.772, -3.921], [1.96, 8.317, -3.921], [-1.96, 2.772, -3.921], [-3.921, 4.158, -3.921], [0.0, 9.703, -3.921], [0.0, 4.158, -3.921], [3.921, 4.158, -3.921], [0.0, 0.0, -1.96], [3.921, 5.545, -1.96], [-3.921, 5.545, -1.96], [0.0, 5.545, -1.96], [-1.96, 6.931, -1.96], [-5.881, 6.931, -1.96], [1.96, 6.931, -1.96], [5.881, 6.931, -1.96], [1.96, 2.772, 0.0], [-1.96, 2.772, 0.0], [-1.96, 8.317, 0.0], [1.96, 8.317, 0.0], [0.0, 9.703, 0.0], [3.921, 4.158, 0.0], [-3.921, 4.158, 0.0], [0.0, 4.158, 0.0], [3.921, 5.545, 1.96], [0.0, 5.545, 1.96], [-7.841, 5.545, 1.96], [-3.921, 5.545, 1.96], [-5.881, 6.931, 1.96], [5.881, 6.931, 1.96], [-1.96, 6.931, 1.96], [1.96, 6.931, 1.96], [-1.96, 2.772, 3.921], [1.96, 8.317, 3.921], [1.96, 2.772, 3.921], [-1.96, 8.317, 3.921], [3.921, 4.158, 3.921], [0.0, 4.158, 3.921], [0.0, 9.703, 3.921], [-3.921, 4.158, 3.921], [-0.03, 5.51, 5.886], [-3.909, 5.548, 5.855], [3.93, 5.529, 5.939], [0.009, 0.043, 5.852], [5.876, 6.944, 5.908], [1.94, 6.919, 5.892], [-5.854, 6.95, 5.865], [-1.954, 6.935, 5.886], [-3.91, 4.096, 7.743], [0.054, 9.776, 7.819], [-1.866, 8.33, 7.849], [1.935, 2.779, 7.822], [-0.108, 4.127, 7.847], [3.987, 4.139, 7.979], [1.959, 8.301, 7.899], [-1.994, 2.67, 7.937], [1.85, 5.722, 8.723], [-4.01, 5.596, 9.569], [1.836, 1.384, 9.747], [-2.186, 7.095, 9.877], [-0.07, 10.952, 9.946], [5.922, 7.026, 10.079], [0.39, 8.099, 10.2], [4.307, 5.157, 10.361], [-0.003, 5.116, 10.479], [2.397, 6.362, 11.285], [-3.535, 4.273, 11.473], [-3.612, 8.348, 11.494], [1.65, 2.775, 11.796], [1.656, 10.034, 11.913], [6.525, 4.583, 12.331], [-1.246, 2.915, 12.384], [-1.407, 6.423, 12.453], [0.674, 4.776, 12.904], [0.583, 0.914, 12.814], [0.599, 8.134, 12.877], [3.151, 8.29, 13.47], [3.214, 4.639, 13.332], [-4.687, 6.436, 13.468], [5.041, 6.508, 13.468], [-2.839, 8.32, 13.707], [-2.838, 4.61, 13.774], [-0.842, 0.929, 14.713], [-0.796, 4.616, 14.756], [-0.827, 8.331, 14.744], [0.972, 2.764, 14.863], [0.963, 10.171, 14.846], [0.955, 6.472, 14.971], [3.562, 6.461, 15.416], [3.509, 2.777, 15.497], [-4.339, 4.613, 15.544], [5.438, 4.638, 15.782], [-2.391, 2.768, 15.792], [-2.406, 6.463, 15.803], [-5.256, 6.475, 16.567], [2.61, 8.298, 16.567], [2.609, 4.637, 16.554], [-0.245, 8.328, 17.331], [-0.247, 4.627, 17.35], [-0.25, 0.93, 17.319], [1.644, 6.468, 17.652], [1.638, 2.784, 17.625], [-6.198, 4.621, 17.619], [-3.644, 8.331, 18.245], [-3.632, 4.621, 18.255], [4.209, 6.47, 18.244], [-1.826, 6.482, 18.408], [-1.82, 2.772, 18.412], [6.014, 4.622, 18.403], [0.199, 6.484, 19.516], [0.211, 2.771, 19.519], [0.202, 10.16, 19.506], [2.013, 4.628, 19.655], [-5.825, 6.464, 19.646], [2.022, 8.324, 19.647], [-3.271, 6.475, 20.259], [-3.254, 2.772, 20.281], [4.576, 4.624, 20.286], [-1.361, 4.611, 20.597], [6.483, 6.47, 20.599], [-1.371, 8.331, 20.629], [-4.215, 4.626, 21.319], [3.639, 6.48, 21.333], [3.625, 2.766, 21.336]]}}], "notes_on_the_results": {"notes": ["in 1 of its 2 cells the two crystals have mixed, so the interface isn't abrupt: the barrier there is that of the mixed layer found, and not of the contact's own crystal and face, and the interface energy includes the heat of that reaction, as far as this thin cell and short search let it go", "the search could add or remove atoms at the chemical potentials given, as if from a reservoir, and the interface energy includes what that gained; had the two crystals been their only source, with pure elements left over, the same cells would give 1.86 J/m², or less if those elements reacted in turn"]}, "run_times": ["structure search with the learned potential PET-MAD, 2 runs (177 atoms): 510 to 552 s each on 16 vCPUs (Intel Xeon).", "r²SCAN relaxation in our DFT code, 2 runs (177 atoms): 314 to 621 s each on 16 vCPUs (AMD EPYC, Intel Xeon).", "r²SCAN single point in our DFT code (177 atoms): 1,254 s on 16 vCPUs (AMD EPYC).", "r²SCAN single point in our DFT code (177 atoms): 210 s on 60 vCPUs (AMD EPYC)."]}